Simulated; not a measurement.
{"formula": "C2H3AgN4", "space_group": "C2/c", "property": "electronic permittivity and Born charges", "method": {"name": "HSE06 perturbation theory, with the ions held, on the structure from r²SCAN+rVV10", "program": "dft", "known_error": "In our tests of HSE06 on 19 crystals without moments, the electronic permittivity was typically 2% from the measured one, and at worst 35% too low, but no tested crystal was molecular or hydrogen-bonded."}, "notes": ["The indices and the reflectance, at normal incidence, hold well below the gap and above the vibrations, and the polarisability is by Clausius and Mossotti's relation. A single permittivity is a mean over directions, and the single index and the reflectance follow from the mean electronic permittivity. The principal indices are listed lowest first, and the birefringence is their spread.", "Tensors have x along a and y in the plane of a and b, and a Born tensor is that of the atom at its site's listed position, with a row for each direction of the field. An element's sites are numbered in the structure's order.", "The structure's stability wasn't tested in HSE06.", "The remaining notes are on the crystal's structure and ground state.", "Another structure of this formula may hold other molecules, as an isomer does, and then isn't a form of the same compound.", "The gap in r²SCAN+rVV10 is typically 20 to 30% too narrow, by our tests."], "caution": "The crystal's structure or ground state is in some doubt; see the notes after the results.", "values": {"electronic_permittivity": 3.03, "refractive_index": 1.74, "principal_refractive_indices": [1.597, 1.806, 1.807], "birefringence": 0.21, "reflectance_below_the_gap": 0.073, "electronic_polarisability_Å3_per_formula_unit": 9.63, "electronic_permittivity_tensor": [[2.81, 0, 0.34], [0, 3.26, 0], [0.34, 0, 3.0]], "born_charges_e": [{"site": "Ag", "mean": 1.13, "tensor": [[0.97, 0.17, 0.21], [0.1, 1.25, -0.06], [0.21, 0.06, 1.16]]}, {"site": "C1", "mean": -0.09, "tensor": [[-0.08, 0.02, -0.02], [0.12, -0.13, 0.07], [-0.11, 0.04, -0.05]]}, {"site": "C2", "mean": 0.42, "tensor": [[0.35, -0.1, 0.15], [-0.14, 0.56, -0.17], [0.11, -0.12, 0.36]]}, {"site": "N1", "mean": -0.59, "tensor": [[-0.49, 0.1, -0.22], [-0.17, -0.62, -0.19], [-0.29, 0.24, -0.67]]}, {"site": "N2", "mean": -0.24, "tensor": [[-0.16, -0.32, 0.08], [-0.17, -0.58, -0.28], [0.25, -0.32, 0.02]]}, {"site": "N3", "mean": -0.62, "tensor": [[-0.45, -0.22, -0.07], [0.01, -0.92, 0.18], [-0.1, -0.2, -0.48]]}, {"site": "N4", "mean": -0.28, "tensor": [[-0.44, 0.28, -0.14], [0.15, 0.19, 0.16], [-0.13, 0.17, -0.57]]}, {"site": "H1", "mean": 0.08, "tensor": [[0, -0.02, 0.08], [-0.05, 0.08, 0.02], [0.04, -0.01, 0.16]]}, {"site": "H2", "mean": 0.08, "tensor": [[0.21, 0.01, -0.04], [0, 0.04, 0.04], [0.03, -0.01, -0.03]]}, {"site": "H3", "mean": 0.11, "tensor": [[0.09, 0.02, -0.03], [-0.04, 0.14, -0.01], [-0.01, 0.03, 0.09]]}]}, "structure": {"cell": {"a": 9.463, "b": 11.384, "c": 7.483, "beta": 96.68}, "sites": [["Ag", "8f", 0.1222, 0.1191, 0.1268], ["C", "8f", 0.0681, 0.3727, 0.5467], ["C", "8f", 0.1227, 0.2594, 0.6218], ["N", "8f", 0.0737, 0.1545, 0.565], ["N", "8f", 0.1475, 0.0759, 0.6723], ["N", "8f", 0.2249, 0.246, 0.7596], ["N", "8f", 0.2376, 0.1299, 0.7894], ["H", "8f", 0.0404, 0.3871, 0.9216], ["H", "8f", 0.0633, 0.3726, 0.4004], ["H", "8f", 0.1356, 0.4451, 0.6007]], "relaxed_in": "r²SCAN+rVV10", "starting_structure": "a measured one from the Crystallography Open Database"}, "ground_state": {"method": "r²SCAN+rVV10", "program": "dft", "energy_above_hull_meV_per_atom": 287, "magnetic_order": "none"}, "notes_on_the_results": {"notes": ["The remaining notes are on the crystal's structure and ground state.", "The crystal's strongest bonds, judged by their lengths, formed layers before its relaxation, and now form a three-dimensional network.", "Another structure of this formula, in space group C2/c too but with its atoms arranged differently, lies 73 meV per atom below the crystal."]}, "run_times": {"this_property": ["HSE06 single point (40 atoms, 8 k-points): 11 s on 16 vCPUs (AMD EPYC).", "HSE06 DFPT permittivity and Born charges with their ground state (40 atoms, 8 k-points, further k-points of its own for the field's response): 75 s on 16 vCPUs (AMD EPYC).", "Together these used 23 vCPU-minutes."]}}